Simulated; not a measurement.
{"title": "Selective deposition: binding and first reactions of benzotriazole on amorphous SiO₂ with 4.1 OH per nm²", "notation": "A star marks what is bound to the surface.", "series": [{"series": "Selective deposition: benzotriazole on each surface", "what_changes": "the surface"}, {"series": "Selective deposition: each inhibitor on amorphous SiO₂ with 4.1 OH per nm²", "what_changes": "the inhibitor"}], "method": {"slab": "The slab was cut from a glass that the learned potential PET-MAD-S 1.6 quenched from the melt, and that r²SCAN+rVV10 relaxed to zero stress. Its lower part is held, and the cut bonds there are capped with H or OH. That potential chose which silanols to condense, and annealed the top, and r²SCAN+rVV10 then chose among several forms. For this record DFT relaxed all but the 34 held atoms of the slab's 101 (Si₂₉H₁₂O₆₀), in a periodic cell of 12.05 by 12.04 Å at 91° (1.45 nm²) that is 30 Å high.", "dft": "Plane-wave PAW DFT, with a cutoff of 540 eV (around which the plane waves fade out), the Γ point alone, Gaussian smearing of 0.01 eV and a dipole correction. Each gas is one molecule in a box, at the same cutoff. Structures were converged on r²SCAN+rVV10's own forces, to 0.03 eV/Å unless a doubt says otherwise, by our optimiser, in which a learned potential only chooses the next point. Each energy is then a single point with a search for lower electronic states, magnetic ones included. The values in HSE06-D3(BJ), optB88-vdW, rev-vdW-DF2 and ωB97M-V are such single points on r²SCAN+rVV10's structures, and not those methods' own minima or saddles.", "search_for_poses": "Poses of the whole molecule were proposed by the learned potential PET-MAD-S 1.6.0 and another learned potential, from 240 starts and by brief heating. DFT relaxed 6 of the lowest. The bound state is the lowest that stayed whole, of those and of the reactions' own starts, and a lower one may exist.", "search_for_reactions": "The sorts of reaction were chosen by rule, from the molecule's groups and the face's sites. Each was searched with the potential PET-MAD (PET-MAD-S 1.6, learned from r²SCAN without spin), with D3(BJ) added, from many docked starts at a few sites of each kind and from the lowest poses, by climbing from half-made bonds and by driving them. A second search with a learned potential proposed further paths. DFT followed the likeliest paths of the likeliest sorts, going by their tops and by how firmly their products are held. A product is its own path's, and a lower one may lie at another site. A saddle has a negative curvature in DFT, and was followed down on both sides. No barrier was searched for between the gas, the bound state and a path's own start. A lower path, or another reaction altogether, may exist.", "warnings": "The optimiser's points go through the program's interface for dynamics, which can warn of a trajectory's energy whenever the search jumps to an unrelated structure. A real change of electronic state at a given structure shows against its single point, and is then listed as a doubt.", "states": "All of these are r²SCAN+rVV10's, unless a key names another method. An atom's number is its place in the cell, and a bonded neighbour is any atom within about 1.3 times the sum of the covalent radii, which at a saddle can be a mere contact. Energies count from the surface before the step, with any arriving gas far away. An imaginary wavenumber is from DFT's curvature along a direction that the optimiser's model gave, so its size is a lower limit. A slab's gap and edges are those of the whole thin slab at its k-points, surface states and underside included, so they aren't the material's own. Where a molecule has no bound empty level, its LUMO is a state of its box. The dipole is the whole cell's, and is positive where its positive end is on top. Lists of vibrations hold the other atoms still, and so can give a smaller imaginary one. Positions are those of the molecule and the atoms that hold it, with the vacuum along +z."}, "known_errors": ["This method's transition states missed our check against measurements: r²SCAN+rVV10 put 18 of 19, mostly of small molecules on silicon and metals, lower against the gas than experiments do, and was off by 0.38 eV on average (76% of their mean size, or 3.7 decades in a rate at 250 °C), and rev-vdW-DF2 by 0.30 eV (59%). A second check judged r²SCAN+rVV10's mean errors by pass marks that we fixed beforehand. Its measurements are mostly of small molecules, and its desorptions mostly of weakly bound ones, near 200 K. The 55 free-energy barriers to desorption from metals were 22% off, mostly too high, which passes, but is no better than guessing one value for all (rev-vdW-DF2 was 30% off, mostly too low, and misses). Without Au and Ag r²SCAN+rVV10's error is 32%, which would miss. The 31 on bare oxides and graphite were 18% off, which passes (rev-vdW-DF2 was 29% off, and misses). The 20 prefactors of desorption were 1.5 decades off, mostly too high, which only just passes, but is no better than guessing one value for all. The 16 free-energy barriers to a first reaction on metals were 26% off, mostly too low, which misses (rev-vdW-DF2 was 26% off, mostly too low, and misses). The 14 free-energy barriers to a layer's decomposition on metals were 51% off, mostly too high, which misses, and is no better than guessing one value for all (rev-vdW-DF2 was 50% off, and misses). The worst was four times too high, in a perfect layer that left its fragments no free site, and 3 more layers gave no value. The 10 chances that a precursor reacts at a collision were 4.2 decades off, too high in 8, which misses, and is no better than guessing one value for all (rev-vdW-DF2 was 4.0 decades off, too high in 8, and misses). About half of those references are our estimates from the dose that saturates a face, whereas the calculation is for its best site. The 12 chances that H₂ or CH₄ reacts at a collision with a metal were 1.6 decades off, too high in 12, which passes (rev-vdW-DF2 was 1.0 decades off, too high in 10, and passes). The 43 full layers' densities were 27% off, which misses. On metals the outcome was right for 42 of 43 molecules that react on heating, and 18 of 27 that leave whole, which misses. Another 5 of its slowest cases hadn't ended. No rate was checked for a precursor of Mo, Ru or Hf, on a native oxide, or for any precursor on a layer.", "In r²SCAN+rVV10, 39 bound states moved by 0.02 eV on average (1% of the binding), and by 0.2 eV at most. The tops of 34 fastest reactions moved by 0.11 eV (11% of the barrier): four were lower by 0.1 to 0.5 eV, and three were higher, the worst by 0.8 and 1.2 eV. Once a slower reaction's top fell by 0.5 eV, which made it the fastest. Both searches share their potentials and their rules for sites, so they can miss the same path.", "Outside the rates, energies are electronic ones, extrapolated to no smearing, with no zero-point, thermal or entropy terms and no spin–orbit coupling. They hold for this slab and coverage, and the slab's size wasn't varied for this case.", "The face is one ideal slab, without steps, defects or impurities other than any that its description names, and it carries one such molecule in each cell.", "These are calculated steps on ideal slabs, and no forecast of whether or where a film grows, even where the methods agree. A rule that we built on such steps called 22 of 50 published cases of selective deposition rightly (44%), where always saying “no selectivity” gets 25.", "The SiO₂ slab isn't in its lowest form. The values here count from the slab as it was prepared, unless they say otherwise."], "doubts": ["This is one patch of 1.5 nm² of one glass, whose sites differ from each other and from other patches'. It has strained small rings, and hollows about 5 Å deep."], "binding": {"value": {"quantity": "adsorption energy, which is negative where it binds. With its sign turned it's the barrier to desorption, if none lies in the way of adsorption", "eV": {"r²SCAN+rVV10": -1.44, "HSE06-D3(BJ)": -1.55, "optB88-vdW": -1.66, "rev-vdW-DF2": -1.39, "ωB97M-V": -1.43}, "agreement": "The slab's 5 methods with dispersion agree on the sign, and span 0.27 eV, or 19% of r²SCAN+rVV10's value."}, "relaxed_poses_above_the_lowest_in_r²SCAN+rVV10_eV": "0.00, 0.00, 0.04, 0.22, 0.23, 0.27. These are the relaxations' own energies, before any search for a lower magnetic state.", "held_by": "2 hydrogen bonds between its N and the face's H", "shortest_distances_Å": {"its N to the face's H": 1.7}, "states": {"the surface alone": {"bonded_neighbours_Å": {"H93": "O92 0.96", "H101": "O100 0.96"}, "bader_charges_e": {"H93": 0.61, "H101": 0.62}, "gap_eV": {"r²SCAN+rVV10": 6.22, "HSE06-D3(BJ)": 7.34}, "band_edges_from_the_vacuum_eV": {"r²SCAN+rVV10": {"highest_filled": -8.15, "lowest_empty": -1.93}, "HSE06-D3(BJ)": {"highest_filled": -9.09, "lowest_empty": -1.75}}, "dipole_e_Å": -0.49}, "the free molecule": {"bonded_neighbours_Å": {"N106": "H114 1.01, C105 1.36, N107 1.36", "N107": "N108 1.29, N106 1.36", "N108": "N107 1.29, C109 1.38"}, "bader_charges_e": {"N106": -0.84, "N107": -0.05, "N108": -0.53}, "homo_lumo_gap_eV": {"r²SCAN+rVV10": 4.18, "HSE06-D3(BJ)": 4.96}}, "the bound molecule": {"bonded_neighbours_Å": {"H93": "O92 0.98", "H101": "O100 1.00", "N106": "H114 1.01, N107 1.34, C105 1.36", "N107": "N108 1.30, N106 1.34", "N108": "N107 1.30, C109 1.37"}, "bader_charges_e": {"H93": 0.65, "H101": 0.65, "N106": -0.81, "N107": -0.1, "N108": -0.62, "sum over the atoms from the gas": 0.1}, "gap_eV": {"r²SCAN+rVV10": 3.84, "HSE06-D3(BJ)": 4.64}, "dipole_e_Å": -0.76}}, "vibrations": {"method": "r²SCAN+rVV10, harmonic, with imaginary wavenumbers written as negative", "moving_atoms": "C6H7N3", "zero_point_energy_less_the_reactants_eV": 0.08, "wavenumbers_per_cm": [3586, 3293, 3212, 3195, 3185, 3179, 2946, 1659, 1624, 1534, 1484, 1430, 1417, 1335, 1306, 1288, 1257, 1171, 1147, 1124, 1095, 1039, 1020, 1012, 974, 972, 919, 875, 830, 803, 787, 773, 732, 708, 644, 599, 568, 551, 441, 416, 286, 233, 115, 98, 83, 80, 52, 42]}, "positions_Å": "O92 11.31 0.71 15.75; H93 11.78 1.53 16.00; O100 11.07 5.41 15.94; H101 11.86 4.90 16.26; C102 16.34 5.79 15.48; C103 16.91 4.74 14.73; C104 16.32 3.50 14.61; C105 15.10 3.36 15.27; N106 14.20 2.34 15.37; N107 13.11 2.74 16.05; N108 13.27 3.97 16.41; C109 14.49 4.41 15.97; C110 15.12 5.65 16.11; H111 16.88 6.73 15.55; H112 17.86 4.91 14.22; H113 16.77 2.70 14.05; H114 14.26 1.40 15.02; H115 14.67 6.45 16.67"}, "reactions": [{"sort": "condensation of its N–H with the face's O–H group", "equation": "OH* + benzotriazole → C₆H₄N₃* + H₂O", "reacting_bonds": {"where_the_path's_search_began": "in place of an OH bonded to one Si, with the acid's other N binding", "bonds_to_form": ["H114–O92", "Si71–N107"], "bonds_to_break": ["N106–H114", "Si71–O92"]}, "outcome": "Two saddles were found on the path.", "values": [{"quantity": "barrier, from the bound molecule to the highest saddle", "eV": {"r²SCAN+rVV10": 1.35, "HSE06-D3(BJ)": 1.45, "optB88-vdW": 1.41, "rev-vdW-DF2": 1.3, "ωB97M-V": 1.49}, "agreement": "The slab's 5 methods with dispersion span 0.19 eV, or 14% of r²SCAN+rVV10's value."}, {"quantity": "energy of the highest saddle, from the reactants apart", "eV": {"r²SCAN+rVV10": -0.09, "HSE06-D3(BJ)": -0.1, "optB88-vdW": -0.25, "rev-vdW-DF2": -0.09, "ωB97M-V": 0.06}, "agreement": "The slab's 5 methods with dispersion disagree on the sign, and span 0.31 eV, about a value near zero."}, {"quantity": "reaction energy with all the products on the surface, from the reactants apart", "eV": {"r²SCAN+rVV10": -0.4, "HSE06-D3(BJ)": -0.47, "optB88-vdW": -0.62, "rev-vdW-DF2": -0.42, "ωB97M-V": -0.37}, "agreement": "The slab's 5 methods with dispersion agree on the sign, and span 0.25 eV, or 62% of r²SCAN+rVV10's value."}, {"quantity": "reaction energy with the by-product in the gas, from the reactants apart", "eV": {"r²SCAN+rVV10": 0.19, "HSE06-D3(BJ)": 0.1, "optB88-vdW": -0.02, "rev-vdW-DF2": 0.13, "ωB97M-V": 0.19}, "agreement": "The slab's 5 methods with dispersion lie on both sides of zero, and span 0.21 eV, or 111% of r²SCAN+rVV10's value."}, {"quantity": "desorption energy of the by-product, which includes the surface's relaxation afterwards, with no barrier searched for", "eV": {"r²SCAN+rVV10": 0.6, "HSE06-D3(BJ)": 0.57, "optB88-vdW": 0.6, "rev-vdW-DF2": 0.55, "ωB97M-V": 0.56}, "agreement": "The slab's 5 methods with dispersion agree on the sign, and span 0.05 eV, or 8% of r²SCAN+rVV10's value."}], "states": [{"state": "the path's start", "is": "a minimum", "energy_eV": -1.4, "lengths_Å": {"H114–O92": 3.91, "Si71–N107": 3.84, "N106–H114": 1.01, "Si71–O92": 1.6}, "bonded_neighbours_Å": {"Si71": "O92 1.60, O78 1.62, O65 1.62, O66 1.65", "O92": "H93 0.98, Si71 1.60", "N106": "H114 1.01, N107 1.34, C105 1.36", "N107": "N108 1.30, N106 1.34", "H114": "N106 1.01"}, "bader_charges_e": {"Si71": 3.35, "O92": -1.49, "N106": -0.81, "N107": -0.1, "H114": 0.48, "sum over the atoms from the gas": 0.1}, "gap_eV": {"r²SCAN+rVV10": 3.88, "HSE06-D3(BJ)": 4.68}, "dipole_e_Å": -0.49}, {"state": "saddle 1", "is": "a saddle", "energy_eV": -0.09, "lengths_Å": {"H114–O92": 1.28, "Si71–N107": 1.91, "N106–H114": 1.22, "Si71–O92": 1.82}, "angles_deg": {"N106–H114–O92": 138, "Si71–O92–H114": 100, "O92–Si71–N107": 79}, "imaginary_wavenumber_per_cm": 899, "bonded_neighbours_Å": {"Si71": "O78 1.63, O65 1.66, O66 1.68, O92 1.82, N107 1.91", "O92": "H93 0.96, Si71 1.82", "N106": "H114 1.22, N107 1.34, C105 1.35", "N107": "N108 1.31, N106 1.34, Si71 1.91", "H114": "N106 1.22"}, "bader_charges_e": {"Si71": 3.35, "O92": -1.33, "N106": -0.81, "N107": -0.45, "H114": 0.6}, "gap_eV": {"r²SCAN+rVV10": 3.51, "HSE06-D3(BJ)": 4.27}, "dipole_e_Å": -0.24}, {"state": "intermediate 1", "is": "a minimum", "energy_eV": -0.36, "lengths_Å": {"H114–O92": 0.97, "Si71–N107": 1.82, "N106–H114": 2.14, "Si71–O92": 2.04}}, {"state": "saddle 2", "is": "a saddle", "energy_eV": -0.22, "lengths_Å": {"H114–O92": 0.96, "Si71–N107": 1.79, "N106–H114": 2.34, "Si71–O92": 2.76}, "angles_deg": {"N106–H114–O92": 113, "Si71–O92–H114": 101, "O92–Si71–N107": 74}, "imaginary_wavenumber_per_cm": 87, "bonded_neighbours_Å": {"Si71": "O78 1.60, O65 1.61, O66 1.63, N107 1.79", "O92": "H93 0.96, H114 0.96", "N106": "N107 1.34, C105 1.34", "N107": "N106 1.34, N108 1.34, Si71 1.79", "H114": "O92 0.96"}, "bader_charges_e": {"Si71": 3.33, "O92": -1.17, "N106": -0.67, "N107": -0.59, "H114": 0.6}, "gap_eV": {"r²SCAN+rVV10": 3.45, "HSE06-D3(BJ)": 4.19}, "dipole_e_Å": -0.5}, {"state": "the path's end", "is": "a minimum", "energy_eV": -0.4, "lengths_Å": {"H114–O92": 0.97, "Si71–N107": 1.78, "N106–H114": 2.19, "Si71–O92": 3.48}, "bonded_neighbours_Å": {"Si71": "O78 1.60, O65 1.60, O66 1.62, N107 1.78", "O92": "H93 0.97, H114 0.97", "N106": "N107 1.34, C105 1.35", "N107": "N106 1.34, N108 1.34, Si71 1.78", "H114": "O92 0.97"}, "bader_charges_e": {"Si71": 3.33, "O92": -1.19, "N106": -0.69, "N107": -0.61, "H114": 0.6}, "gap_eV": {"r²SCAN+rVV10": 3.44, "HSE06-D3(BJ)": 4.18}, "dipole_e_Å": -0.53}, {"state": "the surface after the step", "is": "a minimum", "lengths_Å": {"Si71–N107": 1.78}, "bonded_neighbours_Å": {"Si71": "O65 1.60, O78 1.60, O66 1.63, N107 1.78", "N106": "N107 1.34, C105 1.34", "N107": "N106 1.34, N108 1.35, Si71 1.78"}, "bader_charges_e": {"Si71": 3.33, "N106": -0.65, "N107": -0.62}, "gap_eV": {"r²SCAN+rVV10": 3.42, "HSE06-D3(BJ)": 4.16}, "band_edges_from_the_vacuum_eV": {"r²SCAN+rVV10": {"highest_filled": -6.5, "lowest_empty": -3.08}, "HSE06-D3(BJ)": {"highest_filled": -6.89, "lowest_empty": -2.72}}, "dipole_e_Å": -0.64}, {"state": "the leaving gas", "is": "a molecule of H₂O", "lengths_Å": {"H114–O92": 0.96}, "bonded_neighbours_Å": {"O92": "H93 0.96, H114 0.96", "H114": "O92 0.96"}, "bader_charges_e": {"O92": -1.14, "H114": 0.57}, "homo_lumo_gap_eV": {"r²SCAN+rVV10": 7.22, "HSE06-D3(BJ)": 7.97}}], "vibrations_at_its_top": {"method": "r²SCAN+rVV10, harmonic, with imaginary wavenumbers written as negative", "moving_atoms": "C6H7N3OSi", "zero_point_energy_less_the_reactants_eV": -0.03, "wavenumbers_per_cm": [3823, 3381, 3210, 3199, 3188, 3182, 1987, 1650, 1600, 1535, 1475, 1431, 1382, 1335, 1308, 1274, 1228, 1192, 1175, 1155, 1065, 1017, 1013, 973, 963, 952, 940, 865, 825, 786, 766, 703, 698, 678, 663, 658, 606, 576, 561, 542, 486, 450, 438, 391, 281, 276, 236, 195, 148, 97, 69, 45, 39, -895]}, "positions_Å": {"saddle 1": "O65 10.55 1.72 13.42; O66 10.56 -0.78 13.88; Si71 10.28 0.68 14.68; O78 8.77 1.20 15.00; O92 10.37 -0.23 16.25; H93 10.02 -1.13 16.18; C102 15.88 2.93 16.50; C103 15.93 1.67 17.16; C104 14.86 0.80 17.18; C105 13.72 1.22 16.48; N106 12.53 0.64 16.25; N107 11.83 1.48 15.47; N108 12.47 2.58 15.18; C109 13.67 2.47 15.80; C110 14.77 3.34 15.81; H111 16.77 3.54 16.52; H112 16.85 1.39 17.65; H113 14.91 -0.16 17.67; H114 11.62 -0.13 16.50; H115 14.74 4.29 15.29", "the surface after the step": "O65 10.62 1.93 13.34; O66 10.52 -0.73 13.91; Si71 10.31 0.80 14.43; O78 8.84 1.10 15.00; C102 15.40 2.73 17.20; C103 15.69 1.34 17.25; C104 14.78 0.39 16.88; C105 13.54 0.85 16.41; N106 12.50 0.17 15.90; N107 11.62 1.13 15.58; N108 12.01 2.39 15.83; C109 13.24 2.24 16.36; C110 14.18 3.21 16.77; H111 16.17 3.43 17.50; H112 16.68 1.04 17.59; H113 15.00 -0.67 16.92; H115 13.96 4.26 16.74"}}, {"sort": "scission of its N–H bond", "equation": "benzotriazole → C₆H₄N₃* + H*, by N–H scission, opening one of the face's Si–O bonds", "reacting_bonds": {"where_the_path's_search_began": "with the molecule's H brought to an O atom bonded to two Si, and its N to a Si atom bonded to four O, across the bond between those", "bonds_to_form": ["H114–O80", "N107–Si79"], "bonds_to_break": ["N106–H114", "O80–Si79"]}, "outcome": "One saddle was found on the path.", "values": [{"quantity": "barrier, from the bound molecule to the highest saddle", "eV": {"r²SCAN+rVV10": 1.85, "HSE06-D3(BJ)": 2.02, "optB88-vdW": 1.91, "rev-vdW-DF2": 1.81, "ωB97M-V": 2.0}, "agreement": "The slab's 5 methods with dispersion span 0.21 eV, or 11% of r²SCAN+rVV10's value."}, {"quantity": "energy of the highest saddle, from the reactants apart", "eV": {"r²SCAN+rVV10": 0.41, "HSE06-D3(BJ)": 0.47, "optB88-vdW": 0.25, "rev-vdW-DF2": 0.42, "ωB97M-V": 0.57}, "agreement": "The slab's 5 methods with dispersion agree on the sign, and span 0.32 eV, or 78% of r²SCAN+rVV10's value."}, {"quantity": "reaction energy with all the products on the surface, from the reactants apart", "eV": {"r²SCAN+rVV10": -0.47, "HSE06-D3(BJ)": -0.48, "optB88-vdW": -0.62, "rev-vdW-DF2": -0.4, "ωB97M-V": -0.37}, "agreement": "The slab's 5 methods with dispersion agree on the sign, and span 0.25 eV, or 53% of r²SCAN+rVV10's value."}], "states": [{"state": "the saddle", "is": "a saddle", "energy_eV": 0.41, "lengths_Å": {"H114–O80": 1.32, "N107–Si79": 1.92, "N106–H114": 1.17, "O80–Si79": 2.11}, "angles_deg": {"N106–H114–O80": 143, "Si79–O80–H114": 96, "O80–Si79–N107": 78}, "imaginary_wavenumber_per_cm": 605, "bonded_neighbours_Å": {"Si79": "O70 1.62, O68 1.64, O100 1.66, O80 2.11, N107 1.92", "O80": "Si75 1.62, Si79 2.11", "N106": "H114 1.17, N107 1.34, C105 1.34", "N107": "N108 1.32, N106 1.34, Si79 1.92", "H114": "N106 1.17"}, "bader_charges_e": {"Si79": 3.3, "O80": -1.55, "N106": -0.8, "N107": -0.47, "H114": 0.59, "sum over the atoms from the gas": -0.05}, "gap_eV": {"r²SCAN+rVV10": 3.5, "HSE06-D3(BJ)": 4.26}, "dipole_e_Å": -0.17}, {"state": "the path's end", "is": "a minimum", "energy_eV": -0.47, "lengths_Å": {"H114–O80": 0.98, "N107–Si79": 1.81, "N106–H114": 1.76, "O80–Si79": 3.58}, "bonded_neighbours_Å": {"Si79": "O100 1.60, O70 1.60, O68 1.62, N107 1.81", "O80": "H114 0.98, Si75 1.60", "N106": "N107 1.33, C105 1.35", "N107": "N106 1.33, N108 1.35, Si79 1.81", "H114": "O80 0.98"}, "bader_charges_e": {"Si79": 3.31, "O80": -1.49, "N106": -0.68, "N107": -0.59, "H114": 0.65, "sum over the atoms from the gas": -0.13}, "gap_eV": {"r²SCAN+rVV10": 3.46, "HSE06-D3(BJ)": 4.2}, "dipole_e_Å": -0.5}]}], "rates": {"about": "Rates are by transition-state theory, from each named method's energies on r²SCAN+rVV10's structures, with a value for each temperature. The spread is the range of the methods' logarithms. rev-vdW-DF2 and optB88-vdW are close kin, so their agreement shows little. Gases are ideal, with their translation, rigid rotation, symmetry number and spin. Calculated vibrations are r²SCAN+rVV10's harmonic ones, of the whole molecule and of the surface's light atoms that it engages. A small imaginary one counts as real, and any under 50 cm⁻¹ is raised to that. Estimated vibrations come from a rule of ours, which turns a gas's rigid motions into soft vibrations and is fitted to calculated ones, so their prefactors are only typical ones. On 919 calculated states, most of them outside that fit, it misses the free energy's thermal part by 12% on average (about 13-fold in a rate at 280 °C), and by far more with bulky ligands, so it's shifted to match a like calculated state where there is one. Every site is taken to cover 0.2 nm², to match the calculated one, to ignore its neighbours and to trap each molecule that strikes it while it's empty. Desorption follows from that by detailed balance. “At once” marks a constant over kT/h, about 10¹³ s⁻¹, where this theory fails and no spread is given. A reaction's rate is how fast an unreacted site is converted for good, if that were its only reaction. A product can fall back until its by-product leaves, or until a further step uses it up, which is assumed to take a second. Only the time that a site spends unreacted is counted, so a rate can exceed that step's. The rate includes the wait for a molecule, so it can't exceed the collisions, and methods that all reach that limit may still differ on the barrier. Tunnelling, other conformers and a weakly bound molecule's free gliding are left out, so the spread isn't the whole error. These are single steps on an ideal face, and not rates of growth.", "celsius": [150, 250, 350, 450], "gas_pressure_Pa": 10, "log10_collisions_with_a_site_per_second": [4.4, 4.3, 4.3, 4.3], "the_whole_molecule": {"vibrations": "calculated", "entropy_of_adsorption_J_per_mol_K_at_250_C_and_1_bar": -203, "desorption": {"log10_prefactor_per_second_at_250_C": 18.7, "arrhenius_activation_energy_eV_at_250_C": {"r²SCAN+rVV10": 1.34, "rev-vdW-DF2": 1.28, "optB88-vdW": 1.56, "HSE06-D3(BJ)": 1.45, "ωB97M-V": 1.33}, "log10_rate_constant_per_second": {"r²SCAN+rVV10": [2.7, 5.8, 7.9, 9.3], "rev-vdW-DF2": [3.4, 6.4, 8.3, 9.7], "optB88-vdW": [0.2, 3.7, 6.1, 7.8], "HSE06-D3(BJ)": [1.4, 4.8, 7.0, 8.6], "ωB97M-V": [2.9, 5.9, 8.0, 9.4], "spread": [3.2, 2.7, 2.2, 1.9]}}, "log10_share_of_sites_taken_if_it_did_not_react": {"r²SCAN+rVV10": [0.0, -1.5, -3.6, -5.1], "rev-vdW-DF2": [0.0, -2.0, -4.0, -5.5], "optB88-vdW": [0.0, -0.1, -1.8, -3.6], "HSE06-D3(BJ)": [0.0, -0.6, -2.7, -4.3], "ωB97M-V": [0.0, -1.6, -3.7, -5.2], "spread": [0.0, 1.9, 2.2, 1.9]}}, "reactions": [{"equation": "OH* + benzotriazole → C₆H₄N₃* + H₂O", "vibrations": "calculated", "over_its_transition_state_from_the_bound_molecule": {"log10_prefactor_per_second_at_250_C": 12.7, "arrhenius_activation_energy_eV_at_250_C": {"r²SCAN+rVV10": 1.27, "rev-vdW-DF2": 1.22, "optB88-vdW": 1.33, "HSE06-D3(BJ)": 1.37, "ωB97M-V": 1.41}, "log10_rate_constant_per_second": {"r²SCAN+rVV10": [-2.5, 0.4, 2.4, 3.8], "rev-vdW-DF2": [-1.8, 0.9, 2.8, 4.2], "optB88-vdW": [-3.2, -0.1, 1.9, 3.4], "HSE06-D3(BJ)": [-3.7, -0.6, 1.6, 3.1], "ωB97M-V": [-4.2, -1.0, 1.2, 2.8], "spread": [2.4, 1.9, 1.6, 1.4]}}, "log10_reverse_rate_constant_per_second": {"r²SCAN+rVV10": [8.6, 9.1, 9.5, 9.7], "rev-vdW-DF2": [8.3, 8.9, 9.3, 9.6], "optB88-vdW": [7.9, 8.6, 9.0, 9.3], "HSE06-D3(BJ)": [7.9, 8.6, 9.0, 9.3], "ωB97M-V": [7.2, 8.0, 8.5, 8.9], "spread": [1.4, 1.1, 1.0, 0.8]}, "desorption_of_its_by_product": {"log10_prefactor_per_second_at_250_C": 15.3, "arrhenius_activation_energy_eV_at_250_C": {"r²SCAN+rVV10": 0.48, "rev-vdW-DF2": 0.44, "optB88-vdW": 0.48, "HSE06-D3(BJ)": 0.45, "ωB97M-V": 0.45}, "log10_rate_constant_per_second": {"r²SCAN+rVV10": [9.5, 10.6, 11.4, 11.9], "rev-vdW-DF2": [10.0, 11.0, 11.7, 12.2], "optB88-vdW": [9.5, 10.6, 11.4, 11.9], "HSE06-D3(BJ)": [9.8, 10.9, 11.6, 12.1], "ωB97M-V": [9.9, 11.0, 11.7, 12.1], "spread": [0.5, 0.4, 0.3, 0.3]}}, "log10_chance_that_a_colliding_molecule_reacts_before_it_leaves": {"r²SCAN+rVV10": [-5.2, -5.4, -5.5, -5.5], "rev-vdW-DF2": [-5.2, -5.4, -5.5, -5.5], "optB88-vdW": [-3.3, -3.9, -4.2, -4.4], "HSE06-D3(BJ)": [-5.1, -5.3, -5.4, -5.5], "ωB97M-V": [-7.0, -6.9, -6.7, -6.6], "spread": [3.7, 3.0, 2.5, 2.2]}, "log10_rate_per_site_per_second_if_it_were_the_only_reaction": {"r²SCAN+rVV10": [-2.5, -1.1, -1.2, -1.3], "rev-vdW-DF2": [-1.9, -1.1, -1.2, -1.3], "optB88-vdW": [-3.2, -0.2, 0.1, -0.2], "HSE06-D3(BJ)": [-3.7, -1.1, -1.1, -1.2], "ωB97M-V": [-4.2, -2.6, -2.4, -2.3], "spread": [2.3, 2.4, 2.5, 2.1]}}, {"equation": "benzotriazole → C₆H₄N₃* + H*, by N–H scission, opening one of the face's Si–O bonds", "note": "By r²SCAN+rVV10 at 150 °C its product mostly falls back, so its rate rests on the assumed further step, and would be higher if that is quicker.", "vibrations": "calculated and estimated", "over_its_transition_state_from_the_bound_molecule": {"log10_prefactor_per_second_at_250_C": 12.7, "log10_rate_constant_per_second": {"r²SCAN+rVV10": [-8.4, -4.4, -1.7, 0.3], "rev-vdW-DF2": [-7.9, -4.0, -1.3, 0.6], "optB88-vdW": [-9.2, -5.0, -2.2, -0.1], "HSE06-D3(BJ)": [-10.4, -6.0, -3.0, -0.8], "ωB97M-V": [-10.2, -5.9, -2.9, -0.7], "spread": [2.5, 2.0, 1.7, 1.4]}}, "log10_rate_per_site_per_second_if_it_were_the_only_reaction": {"r²SCAN+rVV10": [-11.1, -10.6, -11.3, -11.8], "rev-vdW-DF2": [-11.3, -11.2, -11.8, -12.3], "optB88-vdW": [-12.0, -9.9, -10.1, -10.8], "HSE06-D3(BJ)": [-12.4, -10.6, -11.2, -11.7], "ωB97M-V": [-12.2, -11.5, -12.1, -12.5], "spread": [1.3, 1.6, 2.0, 1.7]}}]}, "run_times": ["placing of the adsorbate's starts, by geometry alone: 4 s on 4 vCPUs (Intel Xeon).", "relaxations with a learned potential, and not DFT, 2 runs (115 atoms): 2 to 51 s each on one shared H100.", "anneals by molecular dynamics, and relaxations with a learned potential, and not DFT, 3 runs (112 to 115 atoms): 38 to 58 s each on one shared H100.", "search for poses with the learned potential PET-MAD-S 1.6.0 and D3 (115 atoms): 1,501 s on 16 vCPUs (AMD EPYC).", "r²SCAN+rVV10 relaxation, with the learned potential PET-MAD choosing the steps, 11 runs (101 to 115 atoms): 36 to 130 s each on 16 vCPUs (AMD EPYC, Intel Xeon).", "r²SCAN+rVV10 single point, with a search for lower electronic states, 14 runs (101 to 115 atoms): 43 to 93 s each on 16 vCPUs (AMD EPYC).", "r²SCAN+rVV10 relaxation of a molecule in the DFT code, with the learned potential PET-MAD choosing the steps, 2 runs (3 to 14 atoms): 13 to 22 s each on 8 vCPUs (AMD EPYC).", "r²SCAN+rVV10 single point of a molecule in the DFT code, with a search for lower electronic states, 2 runs (3 to 14 atoms): 14 to 40 s each on 8 vCPUs (AMD EPYC).", "search for the step's paths with the learned potential PET-MAD and D3(BJ), 2 runs (115 atoms): 4,764 to 4,804 s each on 16 vCPUs (AMD EPYC).", "first guesses at the step's saddles with the learned potential PET-MAD and D3(BJ), 2 runs (115 atoms): 365 to 517 s each on 16 vCPUs (AMD EPYC).", "searches for saddles and their ends with a learned potential, and not DFT, 6 runs (115 atoms): 50 to 465 s each on one shared H100.", "turning groups about their bonds, with no energies, 2 runs: 2 s each on 4 vCPUs (Intel Xeon).", "checks of the proposed structures with the learned potential PET-MAD and D3(BJ), 2 runs (115 atoms): 132 to 1,602 s each on 8 vCPUs (AMD EPYC, Intel Xeon).", "r²SCAN+rVV10 search for saddles and their ends in the DFT code, with the learned potential PET-MAD choosing the steps, 2 runs (115 atoms): 949 to 1,236 s each on 16 vCPUs (AMD EPYC).", "rev-vdW-DF2 single point of a molecule in the DFT code, with a search for lower electronic states, 2 runs (3 to 14 atoms): 14 to 21 s each on 8 vCPUs (AMD EPYC).", "optB88-vdW single point of a molecule in the DFT code, with a search for lower electronic states, 2 runs (3 to 14 atoms): 12 to 22 s each on 8 vCPUs (AMD EPYC).", "HSE06-D3(BJ) single point of a molecule in the DFT code, with a search for lower electronic states, 2 runs (3 to 14 atoms): 14 to 28 s each on 8 vCPUs (AMD EPYC).", "ωB97M-V single point of a molecule in the DFT code, with a search for lower electronic states, 2 runs (3 to 14 atoms): 45 to 111 s each on 8 vCPUs (AMD EPYC).", "rev-vdW-DF2 single point, with a search for lower electronic states, 2 runs (101 to 115 atoms): 30 to 42 s each on 16 vCPUs (AMD EPYC).", "optB88-vdW single point, with a search for lower electronic states, 2 runs (101 to 115 atoms): 28 to 51 s each on 16 vCPUs (AMD EPYC).", "HSE06-D3(BJ) single point, with a search for lower electronic states, 2 runs (101 to 115 atoms): 14 to 16 s each on one H200.", "ωB97M-V single point, with a search for lower electronic states, 2 runs (101 to 115 atoms): 30 to 32 s each on one H200.", "rev-vdW-DF2 single points on 5 structures in the DFT code, with a search for lower electronic states (115 atoms): 208 s on 16 vCPUs (AMD EPYC).", "optB88-vdW single points on 5 structures in the DFT code, with a search for lower electronic states (115 atoms): 246 s on 16 vCPUs (AMD EPYC).", "HSE06-D3(BJ) single points on 5 structures in the DFT code, with a search for lower electronic states (115 atoms): 78 s on one H100.", "ωB97M-V single points on 5 structures in the DFT code, with a search for lower electronic states (115 atoms): 163 s on one H200.", "rev-vdW-DF2 single points on 3 structures in the DFT code, with a search for lower electronic states (115 atoms): 118 s on 16 vCPUs (AMD EPYC).", "optB88-vdW single points on 3 structures in the DFT code, with a search for lower electronic states (115 atoms): 116 s on 16 vCPUs (AMD EPYC).", "HSE06-D3(BJ) single points on 3 structures in the DFT code, with a search for lower electronic states (115 atoms): 39 s on one H200.", "ωB97M-V single points on 3 structures in the DFT code, with a search for lower electronic states (115 atoms): 101 s on one H200.", "r²SCAN+rVV10 force constants by finite differences in the DFT code, 11 runs (101 to 115 atoms): 94 to 755 s each on 16 vCPUs (AMD EPYC).", "r²SCAN+rVV10 force constants by finite differences in the DFT code, 2 runs (3 to 14 atoms): 45 to 341 s each on 8 vCPUs (AMD EPYC)."]}